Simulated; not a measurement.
{"formula": "CrTiSbO6", "space_group": "P4_2nm", "property": "piezoelectric response", "method": {"name": "r²SCAN+U (U = 1 eV on Cr and 1.4 eV on Ti), from the Berry phases and stresses of strained cells, the Born charges and the vibrations at Γ, at 0 K, with those charges from Berry phases, and with the electronic permittivity in HSE06, in its magnetic order", "program": "dft", "known_error": "In our tests of r²SCAN on three crystals like wurtzite, d₃₃ was 2 to 20% from the measured one, and a soft crystal's coefficients, or those whose electrons' and atoms' parts largely cancel, can be much further off; none of those tests was on a magnet."}, "notes": ["Perturbation theory here doesn't take r²SCAN with spin, so the electronic permittivity, on which k² and g rest in part, is HSE06's. In our tests HSE06's electronic permittivity was 5% below the measured one in MnO, and 7 to 25% below PBEsol+U's in four oxides.", "The coefficients are the independent ones of one domain, in Voigt's notation, with x along a and y in the plane of a and b. e is for a held strain, and d for a free crystal. Both change sign in the inverted crystal.", "The values leave out spin–orbit coupling.", "The remaining notes are on the crystal's structure and ground state.", "In our tests on oxides, the gap in r²SCAN with a U missed measured ones by 0.5 eV on average, and was about as often too wide as too narrow.", "r²SCAN+U can choose the wrong magnetic order, or give one to a crystal that really has none."], "values": {"largest_longitudinal_e_C_per_m2": 0.54, "largest_longitudinal_d_pC_per_N": 1.9, "largest_shear_d_pC_per_N": 4.1, "size_of_hydrostatic_d_pC_per_N": 1.6, "largest_longitudinal_g_mV_m_per_N": 11.6, "largest_thickness_coupling_k2_percent": 0.5, "largest_shear_thickness_coupling_k2_percent": 1.2, "largest_clamped_film_e31f_C_per_m2": 0.6, "largest_harvesting_figure_GPa": 2.2, "e_C_per_m2": {"e15": -0.49, "e31": -0.5, "e33": 0.16}, "d_pC_per_N": {"d15": -4.1, "d31": -1.5, "d33": 1.3}, "elastic_constants_GPa": {"C11": 286, "C12": 191, "C13": 155, "C33": 467, "C44": 120, "C66": 228}}, "structure": {"cell": {"a": 4.607, "c": 9.083}, "sites": [["Cr", "2a", 0, 0, 0], ["Ti", "2a", 0, 0, 0.3299], ["Sb", "2a", 0, 0, 0.6663], ["O", "4c", 0.1941, 0.1941, 0.4986], ["O", "4c", 0.1945, 0.1945, 0.1693], ["O", "4c", 0.1961, 0.1961, 0.8324]], "relaxed_in": "r²SCAN+U (U = 1 eV on Cr and 1.4 eV on Ti)", "starting_structure": "a calculated one from the Materials Project"}, "ground_state": {"method": "r²SCAN+U", "program": "dft", "energy_above_hull_meV_per_atom": 2, "magnetic_order": "antiferromagnetic"}, "notes_on_the_results": {"notes": ["The longitudinal e is largest in size along any direction 57° from c, at −0.54 C/m². Of that, −0.04 comes from the electrons with the atoms held, and −0.50 from the atoms' shifts.", "A plate's most nearly longitudinal thickness vibration has a coupling k² of up to 0.5%, with the plate's normal along (x, y, z) = (0.88, 0.00, 0.47). Along it, the static permittivity with the cell held is 18.4, and the stiffness against stretching is 332 GPa. A shear thickness vibration's k² is up to 1.2%, with the normal along any direction normal to c. Its motion is along (x, y, z) = (0.00, 0.00, 1.00) if the normal lies along x, with an e of 0.49 C/m² in size and a stiffness at zero field of 120 GPa. The static permittivity along that normal is 18.7.", "In a film that its substrate holds in the plane, the transverse coefficient e₃₁,f, which is the charge on its faces for a stretch in the plane, is up to 0.60 C/m² in size, with the film's normal along (x, y, z) = (0.89, 0.00, 0.46). With that normal, e₃₁,f is +0.60 C/m² for a stretch along (x, y, z) = (−0.46, 0.00, 0.89), against +0.04 for one across that. Of the +0.60, +0.08 comes from the electrons with the atoms held, and +0.52 from the atoms' shifts. The harvesting figure e₃₁,f²/ε is up to 2.2 GPa, with the normal along (x, y, z) = (0.89, 0.00, 0.46), where the film's relative permittivity is 18.6.", "In size, the largest longitudinal d is 1.9 pC/N, along any direction 59° from c. The largest voltage coefficient g of a plate with electrodes on its faces, which is d over the free crystal's permittivity, both along its normal, is 11.6 mV m/N, along any direction 58° from c. The largest shear coefficient of any cut is 4.1 pC/N in size, with the field along any direction normal to c, and the shear in a plane that contains the field. The hydrostatic coefficient, which is the polarisation that an equal pressure on all sides gives, is 1.6 pC/N in size. For a field along the polar axis, in whichever sense gives the larger result, the least of the three principal strain coefficients is −1.3 pC/N.", "For comparison, the crystal was relaxed again and calculated wholly in PBEsol, with a U of 2.8 eV on Cr. Its volume there is 0.1% smaller. Its gap on the k-mesh is then 1.66 eV. That gives a largest longitudinal e of 0.70 C/m² and d of 2.7 pC/N. That relaxation, and any run in PBEsol with phonons or Berry phases, count in this record's times, but not in its values."]}, "run_times": {"this_property": ["r²SCAN+U finite-difference Γ-point phonons with their ground state (36 atoms, 36 k-points, spin-polarised): 12 min on 16 vCPUs (AMD EPYC).", "r²SCAN+U single point with Berry-phase polarisation, 27 runs (36 atoms, spin-polarised): from 27 s (4×4×4 k-mesh) to 3.4 min (5×5×5 k-mesh) on 16 vCPUs (AMD EPYC), summing to 35 min.", "HSE06 single point (36 atoms, 16 k-points, spin-polarised): 80 s on 16 vCPUs (AMD EPYC).", "HSE06 DFPT permittivity and Born charges with their ground state (36 atoms, 16 k-points, further k-points of its own for the field's response, spin-polarised): 5.7 min on 32 vCPUs (AMD EPYC).", "PBEsol+U single point (36 atoms, 32 k-points, spin-polarised): 33 s on 4 vCPUs (AMD EPYC).", "PBEsol+U single point (36 atoms, 100 k-points, spin-polarised): 17 s on 16 vCPUs (AMD EPYC).", "PBEsol+U relaxation (36 atoms, 32 k-points, spin-polarised, 6 steps): 18 s on 16 vCPUs (AMD EPYC).", "PBEsol+U single point with band energies, 2 runs (36 atoms, 100 k-points, spin-polarised): 29 s (bands at 10 k-points) and 42 s (bands at 40 k-points) on 16 vCPUs (AMD EPYC).", "PBEsol+U DFPT Γ-point phonons, permittivity and Born charges with their ground state (36 atoms, 36 k-points, further k-points of its own for the field's response, spin-polarised): 4.3 min on 16 vCPUs (AMD EPYC).", "PBEsol+U single point with Berry-phase polarisation, 5 runs (36 atoms, 5×5×5 k-mesh, spin-polarised): 22 to 39 s each on 16 vCPUs, summing to 2.7 min.", "Together these used 18 vCPU-hours."]}}